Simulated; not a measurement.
{"formula": "ScPtCu2", "space_group": "I4/mmm", "property": "Bader charges", "method": {"name": "r²SCAN, with Bader's analysis of the density", "program": "our DFT code", "known_error": "In our tests on over 100 crystals, our DFT code's and VASP's mean charges of an element differed by 0.01 e in the median, and by about 0.3 e at most, in perchlorates, where our DFT code's match a calculation with all the electrons."}, "notes": ["A Bader charge is not an oxidation state: in a salt it's usually smaller, and in an alloy it also counts how the atoms share the space.", "Our own script averages the atoms' charges, and gives any maximum of the density on a bond between two like atoms of a non-metal or metalloid to those atoms.", "Electrons between the atoms, as in an electride, count as an atom's unless the density has a maximum there.", "The values leave out spin–orbit coupling."], "values": {"mean_charges_e": {"Sc": 1.62, "Pt": -1.28, "Cu": -0.17}, "mean_basin_volumes_Å3": {"Sc": 9.6, "Pt": 21.3, "Cu": 13.4}}, "structure": {"cell": {"a": 3.804, "c": 7.97}, "sites": [["Sc", "2a", 0, 0, 0], ["Pt", "2b", 0, 0, 0.5], ["Cu", "4d", 0, 0.5, 0.25]], "relaxed_in": "r²SCAN", "starting_structure": "a calculated one from the Alexandria database"}, "ground_state": {"method": "r²SCAN", "program": "our DFT code", "energy_above_hull_meV_per_atom": 40, "magnetic_order": "none"}, "run_times": {"this_property": ["Our DFT code, r²SCAN single point with Bader charges (4 atoms, 3,888 k-points): 30 s on 4 vCPUs (Intel Xeon)."]}}